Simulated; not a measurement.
{"formula": "Ca3RhIn", "space_group": "Fmmm", "property": "Bader charges", "method": {"name": "r²SCAN, with Bader's analysis of the density", "program": "our DFT code", "known_error": "In our tests on over 100 crystals, our DFT code's and VASP's mean charges of an element differed by 0.01 e in the median, and by about 0.3 e at most, in perchlorates, where our DFT code's match a calculation with all the electrons."}, "notes": ["A Bader charge is not an oxidation state: in a salt it's usually smaller, and in an alloy it also counts how the atoms share the space.", "Our own script averages the atoms' charges, and gives any maximum of the density on a bond between two like atoms of a non-metal or metalloid to those atoms.", "Electrons between the atoms, as in an electride, count as an atom's unless the density has a maximum there."], "structure": {"cell": {"a": 6.666, "b": 9.874, "c": 16.383}, "sites": [["Ca", "8i", 0, 0, 0.2019], ["Ca", "16m", 0, 0.196, 0.39], ["Rh", "8f", 0.25, 0.25, 0.25], ["In", "8g", 0.2097, 0, 0]], "relaxed_in": "r²SCAN", "starting_structure": "a calculated one from the Alexandria database"}, "values": {"mean_charges_e": {"Ca": 1.25, "Rh": -2.11, "In": -1.63}, "mean_basin_volumes_Å3": {"Ca": 16.2, "Rh": 38.7, "In": 47.5}}, "ground_state": {"method": "r²SCAN", "program": "our DFT code", "energy_above_hull_meV_per_atom": 45, "magnetic_order": "none"}, "run_times": {"this_property": ["Our DFT code, r²SCAN single point with Bader charges (10 atoms, 300 k-points): 29 s on 4 vCPUs (AMD EPYC)."]}}